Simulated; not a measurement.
{"title": "HF breaking the Si–O back bond of (*O)₃Si(OH), with a neighbouring group of the surface as the proton's relay, on α-quartz SiO₂(10-10) with 7.6 vicinal silanols per nm²", "sort": "cleavage of a back bond", "process": "chemical etching, by neutral molecules or atoms in a vacuum, with no ions, light or solvent", "equation": "(*O)₃Si(OH) + HF(g) → (*O)₂SiF(OH) + *OH", "notation": "A star marks an atom that is bound to the rest of the solid, a dot a dangling bond, and (g) one molecule or atom in the gas.", "surface": "α-quartz SiO₂(10-10) with 7.6 vicinal silanols per nm².", "molecules": ["HF, hydrogen fluoride"], "series": [{"series": "A molecule breaks one of a surface atom's bonds (the proton's relay: a group of the surface; the surface: α-quartz SiO₂(10-10) with 7.6 vicinal silanols per nm²; the site: 1; the bond: to *O (a back bond); the atom's end groups: (OH); the atom's bonds to the solid: 3)", "what_changes": "the etchant", "here": "HF"}, {"series": "A molecule breaks one of a surface atom's bonds (the etchant: HF; the surface: α-quartz SiO₂(10-10) with 7.6 vicinal silanols per nm²; the site: 1; the bond: to *O (a back bond); the atom's end groups: (OH); the atom's bonds to the solid: 3)", "what_changes": "the proton's relay", "here": "a group of the surface"}, {"series": "A molecule breaks one of a surface atom's bonds (the etchant: HF; the proton's relay: a group of the surface; the surface: α-quartz SiO₂(10-10) with 7.6 vicinal silanols per nm²; the site: 1; the bond: to *O (a back bond); the atom's bonds to the solid: 3)", "what_changes": "the atom's end groups", "here": "(OH)"}, {"series": "A molecule breaks one of a surface atom's bonds (the etchant: HF; the proton's relay: a group of the surface; the atom's end groups: (OH); the atom's bonds to the solid: 3; the kind of bond: one to the solid)", "what_changes": "the surface and its site, and where an atom has unlike bonds the one that breaks", "here": "α-quartz SiO₂(10-10) with 7.6 vicinal silanols per nm²; site 1; (*O)₃Si(OH); bond to *O (a back bond)"}], "method": {"slab": "The slab was cut from the bulk crystal, with six planes of Si. Its lowest layers are held at the bulk's places, and their cut bonds are capped with OH. Its top was annealed with the learned potential PET-MAD-S 1.6, and r²SCAN+rVV10 then chose among several forms. For this record DFT relaxed all but the 50 held atoms of the slab's 120 (Si₃₀H₂₀O₇₀), in a periodic cell of 11.12 by 11.80 Å at 85° (1.31 nm²) that is 25 Å high. The cell's sides and the held atoms' places were set beforehand, with our DFT code, another plane-wave PAW code.", "dft": "Plane-wave PAW DFT in VASP 6.6.1, with a cutoff of 500 eV, the Γ point alone, Gaussian smearing of 0.01 eV and a dipole correction. Each gas is one molecule in a box, at the same cutoff. The PAW datasets are VASP's F_GW_new, H_GW, O_GW_new and Si, whose projectors are applied in real space on slabs. Structures were converged on r²SCAN+rVV10's own forces, to 0.03 eV/Å unless a doubt says otherwise, by our optimiser, in which a learned potential only chooses the next point. Each energy is then a single point from a fresh start, with its total moment held at a whole number. Where a closed shell on a slab had orbitals that polarise easily, or a narrow gap, a start with opposed moments was tried too, and a triplet if that won, if the gap was narrow or, in r²SCAN+rVV10, if one atom had filled and empty levels close together. A molecule with a small gap was tried at other total moments. Other methods began from r²SCAN+rVV10's moments, and on a slab kept an open shell's total. The lowest state is given, and that search can miss a lower one. The values in HSE06-D3(BJ), rev-vdW-DF2 and RPBE are such single points on r²SCAN+rVV10's structures, and not those methods' own minima or saddles. RPBE has no dispersion term, so can put a state that dispersion binds, as it does a large adsorbed molecule, far too high. Short launches in RPBE start each run, seed its spins, and print the charges of r²SCAN+rVV10's orbitals, which they then hold still. Their energies and forces, of which VASP can warn, aren't used. HSE06's exact exchange is on VASP's coarser grid (PRECFOCK = Fast), which by an estimate puts about 1% of such cases off by 0.02 to 0.05 eV, or over 10% of a small value.", "search": "Paths were searched with the potential PET-MAD (PET-MAD-S 1.6, learned from r²SCAN without spin), with D3(BJ) added. From 8 choices of reacting atoms it relaxed 169 poses with the bonds half made, tried to climb from 19 of them to saddles, and drove the bonds from 16 other starts, and found 21 paths, repeats included. 5 of the lowest paths were then tried in DFT. The record gives one that runs downhill from the gas if there is one, and otherwise the lowest, preferring those without side reactions. Each saddle has a negative curvature in DFT, and was followed down on both sides. A lower path, or another reaction altogether, may exist. Any barrier between the gas and the path's start wasn't searched for in DFT. Beside those counts, a second search from 31 new starts, with another learned potential, offered DFT two further paths. The lowest product was also sought by a second search, from new starts. Paths were only sought at the bonds that have a relay nearby, but products at any of the site's like bonds.", "clusters": "A value “on a cluster” is the slab's in HSE06-D3(BJ), plus the named method's less HSE06-D3(BJ)'s on H11FO5Si3, which is cut from each structure around the reacting atoms, with H on its 8 cut bonds. A gas is its own cluster. Those runs are PySCF's, all-electron and scalar-relativistic (X2C), with density fitting and no counterpoise correction. The functionals are in x2c-TZVPPall with added diffuse functions, and the VV10 and rVV10 terms are evaluated on densities that were converged without them. CCSD(T) is on restricted Hartree–Fock orbitals in x2c-TZVPPall, with a frozen core, and without the empty natural orbitals that MP2 and HSE06 hardly fill. MP2 adds those orbitals and the step to x2c-QZVPPall with diffuse functions, without extrapolating. Whatever the cluster leaves out, such as most of a molecule's binding by dispersion, stays the hybrid's. As a test of the cut, the change from r²SCAN+rVV10 to HSE06-D3(BJ) in the barrier differs by 0.04 eV between cluster and slab, or 2% of that value. In six steps of deposition, ωB97M-V's values on a cluster lay a mean 0.07 eV (6%) from its values on the whole slab in our DFT code, mostly binding more, and 0.19 eV (25%) for one adsorption.", "zero_point_terms": "They are harmonic, from the vibrations of 12 atoms at and around the reacting bonds, with all the others held. DFT's are from central differences of 0.03 Å, which soften the turning of an X–H, so that a free H₂'s or HF's reads up to about 200i cm⁻¹. "}, "known_errors": ["Where 17 saddles from the same search were set against experiments, mostly for small molecules on silicon and metals, r²SCAN+rVV10's energy from the gas was off by 0.38 eV on average (70% of their mean size), and too low in 16. Against seven measured activation energies of eliminations from silanes, halodisilanes and germanes in the gas, r²SCAN+rVV10 with zero-point terms was off by 0.18 eV on average (8%), and missed our mark on the changes between like reactions (0.28 eV off, or about 100% of their mean size). On those molecules ωB97M-V (7%) and CCSD(T) (5%) met our marks. The highest step of one atom's removal didn't predict the measured activation energies of eight whole etches of Si and SiO₂, and missed our mark. Three of those, all by halogens or their atoms, had a stage for which no path to a stable product was found, and the other five were off by 0.8 eV on average (about 80%). These checks, and any counts of repeated searches, are from calculations in our DFT code, another code. The quickest 26 of 28 steps that were searched afresh in both codes had the same sort of outcome, though in one a search found only a part of the path. Their r²SCAN+rVV10 barriers and other energies differed by a mean 0.018 eV (under 2%), and by at most 0.05 eV but for two reaction energies (0.13 and 0.28 eV), whose searches probably found different products. The other 2 weren't compared.", "In a random 44 steps with a whole barrier, a harder search from another seed moved that by a mean 0.04 eV (3%), and lowered no highest saddle by over 0.05 eV, but in two it found only a barrier 0.3 or 0.5 eV (5 or 48%) higher. Of eight with a partial or stray path, it lowered one by 1.05 eV (75% of those barriers' mean). Of 11 with no barrier, it gave a saddle in one. ", "Energies are electronic ones, extrapolated to no smearing, with no zero-point, thermal or entropy terms and no spin–orbit coupling. They hold for this slab and coverage, and the slab's size wasn't varied for this case."], "reacting_bonds": {"mechanism_searched": "The reacting Si atom gains F, and the O atom from which it parts gains H. The proton goes by way of a neighbouring group of the surface, which takes it and gives up one of its own.", "site_and_mechanism": "by a relay", "bonds_to_form": ["Si71–F121", "O101–H122", "O56–H106"], "bonds_to_break": ["F121–H122", "O101–H106", "Si71–O56"]}, "outcome": "Two saddles were found on the path.", "values": [{"quantity": "barrier", "definition": "The energy of saddle 1 less that of the path's start. It's the path's largest rise from a minimum to a later saddle.", "eV": {"r²SCAN+rVV10": 2.08, "CCSD(T) on a cluster": 2.35, "HSE06-D3(BJ)": 2.27, "rev-vdW-DF2": 2.16, "RPBE": 2.8, "ωB97M-V on a cluster": 2.25}, "agreement": "The slab's 3 methods with dispersion span 0.19 eV, or 9% of r²SCAN+rVV10's value.", "zero_point_term_to_add_eV": {"r²SCAN+rVV10": -0.05}}, {"quantity": "saddle's energy from the gas", "definition": "The energy of saddle 1 less that of the reactants apart. It's negative where the saddle lies below the gas's level.", "eV": {"r²SCAN+rVV10": 1.4, "CCSD(T) on a cluster": 1.74, "HSE06-D3(BJ)": 1.63, "rev-vdW-DF2": 1.53, "RPBE": 2.49, "ωB97M-V on a cluster": 1.63}, "agreement": "The slab's 3 methods with dispersion agree on the sign, and span 0.23 eV, or 16% of r²SCAN+rVV10's value. RPBE, without dispersion, has the same sign as r²SCAN+rVV10.", "zero_point_term_to_add_eV": {"r²SCAN+rVV10": 0.03}}, {"quantity": "reverse barrier", "definition": "The energy of saddle 1 less that of the path's end. It's the largest such rise on the way back from the path's end.", "eV": {"r²SCAN+rVV10": 1.6, "CCSD(T) on a cluster": 1.81, "HSE06-D3(BJ)": 1.7, "rev-vdW-DF2": 1.6, "RPBE": 2.31, "ωB97M-V on a cluster": 1.72}, "agreement": "The slab's 3 methods with dispersion span 0.10 eV, or 6% of r²SCAN+rVV10's value.", "zero_point_term_to_add_eV": {"r²SCAN+rVV10": -0.05}}, {"quantity": "adsorption energy", "definition": "The energy of the path's start less that of the reactants apart. It's negative where the gas binds, before it reacts. Only places near the reacting sites were searched.", "eV": {"r²SCAN+rVV10": -0.68, "CCSD(T) on a cluster": -0.6, "HSE06-D3(BJ)": -0.64, "rev-vdW-DF2": -0.63, "RPBE": -0.32, "ωB97M-V on a cluster": -0.63}, "agreement": "The slab's 3 methods with dispersion agree on the sign, and span 0.05 eV, or 7% of r²SCAN+rVV10's value. RPBE, without dispersion, has the same sign as r²SCAN+rVV10.", "zero_point_term_to_add_eV": {"r²SCAN+rVV10": 0.08}}, {"quantity": "reaction energy", "definition": "The energy of the path's end less that of the reactants apart. It's negative where the step releases energy. The product is the minimum in which this path ends, and may not be the lowest.", "eV": {"r²SCAN+rVV10": -0.21, "CCSD(T) on a cluster": -0.07, "HSE06-D3(BJ)": -0.06, "rev-vdW-DF2": -0.08, "RPBE": 0.18, "ωB97M-V on a cluster": -0.09}, "agreement": "The slab's 3 methods with dispersion agree on the sign, and span 0.15 eV, or 71% of r²SCAN+rVV10's value. RPBE, without dispersion, has the opposite sign to r²SCAN+rVV10.", "zero_point_term_to_add_eV": {"r²SCAN+rVV10": 0.08}}, {"quantity": "reaction energy to the lowest product found", "definition": "The same equation's energy, to the lowest product of a separate search over sites and conformers, which a learned potential proposed and DFT relaxed. No path to that product was calculated. This case's series take this value. Its route or site: by a relay. In it O56 is bonded to H106 and Si46; Si71 is bonded to F121, O111, O77 and O65; O101 is bonded to H122 and Si66; H106 is bonded to O56; F121 is bonded to Si71; H122 is bonded to O101.", "eV": {"r²SCAN+rVV10": -0.46, "HSE06-D3(BJ)": -0.31, "rev-vdW-DF2": -0.36, "RPBE": -0.11}, "agreement": "The slab's 3 methods with dispersion agree on the sign, and span 0.15 eV, or 33% of r²SCAN+rVV10's value. RPBE, without dispersion, has the same sign as r²SCAN+rVV10."}], "rate_constants": {"about": "log₁₀ of rates in s⁻¹ over one saddle at one site, by harmonic transition-state theory. Each takes its method's energies, and r²SCAN+rVV10's quantum vibrations of the atoms that the zero-point terms cover, with those under 50 cm⁻¹ raised to that. The spread is that of the methods with dispersion. It isn't the whole error, since tunnelling, other paths, anharmonic motion and the other atoms' entropy are left out. None is given where a barrier is too low for the theory, or from a molecule that the method binds by under 3kT. They haven't been checked against measurements, and aren't rates of growth or etching.", "tables": [{"of": "From the gas over saddle 1. It's for a free site and an ideal gas at 1 Torr, and holds while adsorbed molecules mostly desorb again. None is given where they would mostly fill the site.", "rates": [{"celsius": 25, "log10_per_second": {"r²SCAN+rVV10": null, "CCSD(T) on a cluster": -27.4, "HSE06-D3(BJ)": null, "rev-vdW-DF2": -23.8, "RPBE": -40.0, "ωB97M-V on a cluster": -25.4}}, {"celsius": 250, "log10_per_second": {"r²SCAN+rVV10": -11.6, "CCSD(T) on a cluster": -14.9, "HSE06-D3(BJ)": -13.8, "rev-vdW-DF2": -12.8, "RPBE": -22.1, "ωB97M-V on a cluster": -13.8}, "spread_in_decades": 3.3}, {"celsius": 600, "log10_per_second": {"r²SCAN+rVV10": -6.2, "CCSD(T) on a cluster": -8.2, "HSE06-D3(BJ)": -7.5, "rev-vdW-DF2": -6.9, "RPBE": -12.5, "ωB97M-V on a cluster": -7.5}, "spread_in_decades": 2.0}]}, {"of": "From the path's start over saddle 1. The molecule can desorb instead, so this doesn't rank gases by how readily they react.", "rates": [{"celsius": 25, "log10_per_second": {"r²SCAN+rVV10": -22.3, "CCSD(T) on a cluster": -26.8, "HSE06-D3(BJ)": -25.6, "rev-vdW-DF2": -23.7, "RPBE": -34.6, "ωB97M-V on a cluster": -25.2}, "spread_in_decades": 4.5}, {"celsius": 250, "log10_per_second": {"r²SCAN+rVV10": -7.6, "CCSD(T) on a cluster": -10.2, "HSE06-D3(BJ)": -9.5, "rev-vdW-DF2": -8.4, "RPBE": -14.6, "ωB97M-V on a cluster": -9.3}, "spread_in_decades": 2.6}, {"celsius": 600, "log10_per_second": {"r²SCAN+rVV10": 0.2, "CCSD(T) on a cluster": -1.3, "HSE06-D3(BJ)": -0.9, "rev-vdW-DF2": -0.3, "RPBE": -4.0, "ωB97M-V on a cluster": -0.8}, "spread_in_decades": 1.5}]}, {"of": "Backwards from the path's end over saddle 1.", "rates": [{"celsius": 25, "log10_per_second": {"r²SCAN+rVV10": -14.4, "CCSD(T) on a cluster": -17.9, "HSE06-D3(BJ)": -16.0, "rev-vdW-DF2": -14.4, "RPBE": -26.4, "ωB97M-V on a cluster": -16.4}, "spread_in_decades": 3.5}, {"celsius": 250, "log10_per_second": {"r²SCAN+rVV10": -3.3, "CCSD(T) on a cluster": -5.3, "HSE06-D3(BJ)": -4.2, "rev-vdW-DF2": -3.3, "RPBE": -10.1, "ωB97M-V on a cluster": -4.4}, "spread_in_decades": 2.0}, {"celsius": 600, "log10_per_second": {"r²SCAN+rVV10": 2.6, "CCSD(T) on a cluster": 1.3, "HSE06-D3(BJ)": 2.0, "rev-vdW-DF2": 2.5, "RPBE": -1.5, "ωB97M-V on a cluster": 1.9}, "spread_in_decades": 1.3}]}]}, "notes": ["Where two minima follow each other on the path, the saddle between them wasn't located. They can differ in conformation or in bonding."], "states": {"about": "All of these are r²SCAN+rVV10's, unless a key names another method. An atom's number is its place in the cell, and a bonded neighbour is any atom within about 1.3 times the sum of the covalent radii, which at a saddle can be a mere contact. Energies count from the surface before the step, with any arriving gas far away. An imaginary wavenumber is from DFT's curvature along a direction that the optimiser's model gave, so its size is roughly a lower limit. Stiff vibrations are the harmonic ones above 1300 cm⁻¹, of the atoms around the reacting bonds alone. A slab's gap and edges are those of the whole thin slab at its k-points, surface states and underside included, so they aren't the material's own. Where a molecule has no bound empty level, its LUMO is a state of its box. The dipole is the whole cell's, and is positive where its positive end is on top. Bader's charges are from VASP's smooth valence density, in basins that critic2 found, and in tests lay up to 0.23 e from those of our DFT code (about 6% of Si's, and 10% of H's). ", "in_order": [{"state": "the surface before the step", "is": "a minimum", "lengths_Å": {"O56–H106": 4.34, "O101–H106": 0.97, "Si71–O56": 1.62}, "stiff_vibrations_per_cm": [3404, 3635], "bonded_neighbours_Å": {"O56": "Si46 1.61, Si71 1.62", "Si71": "O77 1.61, O111 1.61, O56 1.62, O65 1.63", "O101": "H106 0.97, Si66 1.64", "H106": "O101 0.97"}, "bader_charges_e": {"O56": -1.63, "Si71": 3.24, "O101": -1.5, "H106": 0.7}, "gap_eV": {"r²SCAN+rVV10": 6.44, "HSE06-D3(BJ)": 7.54}, "band_edges_from_the_vacuum_eV": {"r²SCAN+rVV10": {"highest_filled": -8.5, "lowest_empty": -2.06}, "HSE06-D3(BJ)": {"highest_filled": -9.41, "lowest_empty": -1.87}}, "dipole_e_Å": -0.24, "angles_deg": {"Si71–O56–Si46": 139}}, {"state": "the arriving gas", "is": "a molecule of HF", "lengths_Å": {"F121–H122": 0.92}, "stiff_vibrations_per_cm": [4055], "bonded_neighbours_Å": {"F121": "H122 0.92", "H122": "F121 0.92"}, "bader_charges_e": {"F121": -0.77, "H122": 0.77}, "homo_lumo_gap_eV": {"r²SCAN+rVV10": 9.72, "HSE06-D3(BJ)": 10.73}}, {"state": "the path's start", "is": "a minimum", "energy_eV": -0.68, "lengths_Å": {"Si71–F121": 5.28, "O101–H122": 2.89, "O56–H106": 4.45, "F121–H122": 0.98, "O101–H106": 0.99, "Si71–O56": 1.62}, "stiff_vibrations_per_cm": [2908, 3260, 3341], "bonded_neighbours_Å": {"O56": "Si46 1.61, Si71 1.62", "Si71": "O77 1.61, O111 1.61, O56 1.62, O65 1.63", "O101": "H106 0.99, Si66 1.62", "H106": "O101 0.99", "F121": "H122 0.98", "H122": "F121 0.98"}, "bader_charges_e": {"O56": -1.63, "Si71": 3.25, "O101": -1.51, "H106": 0.71, "F121": -0.79, "H122": 0.76, "sum over the atoms from the gas": -0.03}, "gap_eV": {"r²SCAN+rVV10": 6.41, "HSE06-D3(BJ)": 7.52}, "dipole_e_Å": -0.38}, {"state": "saddle 1", "is": "a saddle", "energy_eV": 1.4, "lengths_Å": {"Si71–F121": 1.74, "O101–H122": 0.99, "O56–H106": 1.27, "F121–H122": 1.53, "O101–H106": 1.17, "Si71–O56": 1.76}, "angles_deg": {"H122–F121–Si71": 117, "O56–Si71–F121": 91, "F121–H122–O101": 135, "H106–O101–H122": 97, "O101–H106–O56": 167, "Si71–O56–H106": 101}, "imaginary_wavenumber_per_cm": 331, "stiff_vibrations_per_cm": [1302, 1760, 3244, 3803], "bonded_neighbours_Å": {"O56": "Si46 1.69, Si71 1.76", "Si71": "O77 1.66, O65 1.67, O111 1.69, O56 1.76, F121 1.74", "O101": "H122 0.99, H106 1.17, Si66 1.68", "H106": "O101 1.17", "F121": "Si71 1.74", "H122": "O101 0.99"}, "bader_charges_e": {"O56": -1.56, "Si71": 3.26, "O101": -1.45, "H106": 0.66, "F121": -0.85, "H122": 0.71, "sum over the atoms from the gas": -0.14}, "gap_eV": {"r²SCAN+rVV10": 6.13, "HSE06-D3(BJ)": 7.21}, "dipole_e_Å": -0.25}, {"state": "intermediate 1", "is": "a minimum", "energy_eV": 1.33, "lengths_Å": {"Si71–F121": 1.69, "O101–H122": 0.97, "O56–H106": 1.02, "F121–H122": 1.64, "O101–H106": 1.61, "Si71–O56": 1.84}}, {"state": "intermediate 2", "is": "a minimum", "energy_eV": 0.57, "lengths_Å": {"Si71–F121": 1.68, "O101–H122": 0.97, "O56–H106": 0.99, "F121–H122": 2.57, "O101–H106": 4.03, "Si71–O56": 1.84}}, {"state": "saddle 2", "is": "a saddle", "energy_eV": 0.82, "lengths_Å": {"Si71–F121": 1.62, "O101–H122": 0.97, "O56–H106": 0.98, "F121–H122": 2.61, "O101–H106": 4.17, "Si71–O56": 2.1}, "angles_deg": {"H122–F121–Si71": 154, "O56–Si71–F121": 76, "F121–H122–O101": 79, "H106–O101–H122": 86, "O101–H106–O56": 105, "Si71–O56–H106": 111}, "stiff_vibrations_per_cm": [3545, 3708, 3796], "bonded_neighbours_Å": {"O56": "H106 0.98, Si46 1.65, Si71 2.10", "Si71": "F121 1.62, O65 1.64, O77 1.65, O111 1.66, O56 2.10", "O101": "H122 0.97, Si66 1.61", "H106": "O56 0.98", "F121": "Si71 1.62", "H122": "O101 0.97"}, "bader_charges_e": {"O56": -1.5, "Si71": 3.26, "O101": -1.49, "H106": 0.69, "F121": -0.87, "H122": 0.69, "sum over the atoms from the gas": -0.17}, "gap_eV": {"r²SCAN+rVV10": 5.96, "HSE06-D3(BJ)": 7.08}, "dipole_e_Å": -0.38}, {"state": "the path's end", "is": "a minimum", "energy_eV": -0.21, "lengths_Å": {"Si71–F121": 1.57, "O101–H122": 0.97, "O56–H106": 0.96, "F121–H122": 3.42, "O101–H106": 3.35, "Si71–O56": 3.37}, "stiff_vibrations_per_cm": [3370, 3734, 3791], "bonded_neighbours_Å": {"O56": "H106 0.96, Si46 1.62", "Si71": "F121 1.57, O65 1.62, O77 1.62, O111 1.62", "O101": "H122 0.97, Si66 1.61", "H106": "O56 0.96", "F121": "Si71 1.57", "H122": "O101 0.97"}, "bader_charges_e": {"O56": -1.49, "Si71": 3.25, "O101": -1.48, "H106": 0.69, "F121": -0.84, "H122": 0.69, "sum over the atoms from the gas": -0.15}, "gap_eV": {"r²SCAN+rVV10": 6.24, "HSE06-D3(BJ)": 7.35}, "dipole_e_Å": -0.35}]}, "structures": {"about": "Positions in Å of the reacting groups and the atoms that hold them, with the vacuum along +z. The minima and saddles are r²SCAN+rVV10's. The slab is periodic in its plane, so two bonded atoms may be printed a cell apart.", "the path's start": "Si46 5.74 11.03 11.38; O56 4.48 10.89 12.37; O65 2.58 9.41 13.49; Si66 3.69 14.32 13.50; Si71 4.07 10.03 13.69; O77 5.09 8.79 13.87; O101 3.27 13.32 14.70; H106 2.62 13.56 15.40; O111 4.32 10.93 15.00; F121 1.47 13.66 16.50; H122 0.68 13.45 15.96", "saddle 1": "Si46 5.83 11.07 11.43; O56 4.68 11.18 12.67; O65 2.71 9.25 13.47; Si66 4.08 14.53 13.01; Si71 4.11 10.04 13.89; O77 5.14 8.87 13.33; O101 4.29 13.18 13.98; H106 4.56 12.29 13.28; O111 5.07 10.17 15.29; F121 3.11 11.26 14.62; H122 3.57 12.72 14.49", "saddle 2": "Si46 5.72 11.00 11.40; O56 4.28 10.81 12.17; O65 2.47 9.25 13.70; Si66 3.51 14.45 13.67; Si71 3.85 10.05 14.08; O77 5.06 9.03 13.60; O101 2.83 13.98 15.05; H106 3.57 11.40 11.86; O111 4.34 10.03 15.66; F121 3.36 11.59 14.14; H122 1.95 13.58 15.08", "the path's end": "Si46 5.90 11.06 11.38; O56 4.86 11.10 12.62; O65 2.43 9.10 13.72; Si66 3.61 14.32 13.62; Si71 3.56 8.96 14.88; O77 4.96 8.60 14.16; O101 3.13 13.30 14.77; H106 3.92 11.02 12.44; O111 3.19 7.78 15.93; F121 3.78 10.31 15.64; H122 2.22 13.31 15.08"}, "run_times": ["search for the lowest product with the learned potential PET-MAD and D3(BJ), 2 runs (122 atoms): 803 to 980 s each on 16 vCPUs (AMD EPYC).", "search for the step's paths with the learned potential PET-MAD and D3(BJ) (122 atoms): 6,379 s on 16 vCPUs (AMD EPYC).", "starts for a second search with the learned potential PET-MAD and D3(BJ) (122 atoms): 562 s on 8 vCPUs (AMD EPYC).", "searches for saddles and their ends with a learned potential, and not DFT (122 atoms): 214 s on one shared H100.", "single points on a second search's paths with the learned potential PET-MAD and D3(BJ) (122 atoms): 192 s on 4 vCPUs (AMD EPYC).", "first guesses at the step's saddles with the learned potential PET-MAD and D3(BJ) (122 atoms): 559 s on 16 vCPUs (AMD EPYC).", "relaxations with a learned potential, and not DFT (122 atoms): 30 s on one shared H100.", "checks of the proposed structures with the learned potential PET-MAD and D3(BJ) (122 atoms): 24 s on 8 vCPUs (AMD EPYC).", "single points of a molecule or a capped cluster in HSE06-D3(BJ), ωB97M-V, r²SCAN+rVV10, in a triple-zeta basis, in PySCF, 6 runs (2 to 20 atoms): 10 to 167 s each on 8 vCPUs (AMD EPYC).", "CCSD(T) of a molecule or a capped cluster in a triple-zeta basis, with MP2 in a quadruple-zeta one, in PySCF, 5 runs (18 to 20 atoms): 410 to 848 s each on 16 vCPUs (AMD EPYC, Intel Xeon).", "CCSD(T) of a molecule or a capped cluster in a triple-zeta basis, with MP2 in a quadruple-zeta one, in PySCF (2 atoms): 10 s on 8 vCPUs (AMD EPYC)."]}